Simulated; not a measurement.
{"material": "amorphous SiO₂/largely crystalline HfO₂ with an oxide layer of 75% Sn and 25% Ti", "family": "dipole layers between amorphous silica and largely crystalline hafnia", "design": {"dopant": "Ti", "codopant": "Sn", "share": 75}, "added_cations_1e14_per_cm2": {"Sn": 5.44, "Ti": 1.81}, "method": "Learned potentials made this structure. NEP89 quenched the two films, and PET-MAD relaxed them, and then, with every mass set to 25 u, melted the middle of the stack at 5000 K, held it at 3200 K for 4.5 ps, cooled it to 1400 K in 9 ps and then to 100 K, and relaxed it. r²SCAN at 500 eV (PAW, Γ point, dipole correction) then relaxed it for up to 12 steps, towards 0.12 eV/Å. Atoms tagged 0 stayed where the potentials put them, and those tagged 2 moved as one body. The undoped stacks' and crystalline oxides' values were calculated beforehand in the DFT code, with the same PAW files. A threshold shift is the vacuum step of a blank, which is the same stack with a layer of HfO₂, less this stack's.", "check_against_measurements": "This method missed its check: for six elements, differences between mean shifts were 0.32 V off, where 0.25 was allowed and predicting no change gives 0.44. That supports a large change's direction, and not its size. The other quantities are unchecked. No measured shift was compared for Sn. Measured with Ti alone, in other stacks: about +0.25 V for 1 nm of its oxide (Maeng et al., Applied Physics Letters 96, 082905, 2010).", "limits": "There is no silicon channel, gate metal or fixed charge, and the layer was put at the interface by hand. The potentials have no explicit long-range electrostatics. PET-MAD's energies favour large dipoles more than r²SCAN's do, so it probably exaggerates differences between layers. The slab's free faces can set its gap. The melt's height is fixed by an assumed volume for each oxide, which the added thickness mostly repeats.", "note": "This is one small glass. Its step scatters from glass to glass by 0.6 to 1.2 V, depending on the layer, so only the mean of many is a prediction. A state's shares are as the DFT code divides it among the atoms, and another division would give other shares.", "zero_of_the_shifts": "The blank only adds HfO₂ to HfO₂, which should shift nothing, yet its vacuum step lies 0.26 ± 0.05 V from that of the stack with no layer, for an unknown cause. So the zero of these shifts is unsure by about that much, and those from the blank were mostly more negative than the measured ones. This layer's mean shift is negative from the blank and positive from the stack with no layer, so the calculation doesn't show which way it moves a threshold.", "threshold_shift_of_all_cells_V": {"mean": -0.177, "standard_error": 0.064, "cells": 120, "mean_from_the_stack_with_no_layer": 0.059}, "r2SCAN": {"vacuum_step_hafnia_less_silica_eV": -0.855, "slab_gap_eV": 2.251, "highest_filled_state_shares": {"O": 0.97, "Si": 0.0, "Hf": 0.02, "Sn": 0.02, "Ti": 0.0}, "lowest_empty_state_shares": {"O": 0.56, "Si": 0.05, "Hf": 0.01, "Sn": 0.32, "Ti": 0.06}, "threshold_shift_V": -0.716, "largest_force_left_eV_per_angstrom": 0.117, "dopants": {"Sn": {"effective_coordination_number": 4.78, "oxygen_bond_angstrom": 2.004, "share_of_its_oxygens_on_Si": 0.37, "share_of_its_oxygens_on_Hf": 0.48}, "Ti": {"effective_coordination_number": 4.26, "oxygen_bond_angstrom": 1.866, "share_of_its_oxygens_on_Si": 0.25, "share_of_its_oxygens_on_Hf": 0.38}}, "Si_O_Si_bridges": 40, "oxygens_on_one_Si": 16, "O_O_bonds": 0}, "structure_from_the_learned_potentials": {"cell_angstrom": [10.5, 10.5, 29.0], "elements": "O Si Si O O Si Si O O Si O O O O O O Si Si O O O O O Si O O O O O Si O O Si Si Si O O O O O Si O Si O O Si O Si O O O O O O Si Si Si O Si O Si O O O O O Si Si Si O O O O O O O Hf O O Hf Hf O Hf O Hf O O Hf O O O Hf O O Hf O Hf O O Hf O O O O Hf O O O Hf Hf O O O Hf O Hf O Hf O O O Hf O Hf O Hf O O O Hf O O Hf O O Hf O Hf O O O Hf O O O O O O O O O Sn O Ti O Sn O O O Ti O O O O Sn Sn Sn Sn", "tags": "011101101001001000001100111100000101100011010011010001100011010011011000122121121211212112122221111211222212211222212111211221121211122122112122111111111111111111111111", "positions_angstrom": [[3.617, 1.126, 7.254], [8.123, 9.169, 15.014], [6.0, 10.383, 13.387], [7.712, 0.77, 9.917], [2.63, 7.328, 5.427], [6.946, 5.959, 11.64], [2.747, 1.937, 11.383], [6.095, 4.151, 5.664], [2.226, 3.852, 16.174], [1.507, 3.139, 6.05], [9.418, 0.23, 5.881], [1.772, 8.152, 9.788], [2.141, 4.634, 5.811], [0.182, 6.115, 5.873], [6.085, 2.749, 10.027], [10.441, 2.784, 5.717], [6.279, 2.517, 5.854], [1.749, 6.162, 6.203], [7.219, 9.412, 6.732], [8.988, 1.961, 7.804], [2.985, 0.465, 11.967], [0.18, 2.306, 18.039], [2.459, 2.173, 5.153], [8.832, 9.543, 6.833], [5.015, 2.734, 14.552], [4.164, 8.933, 10.491], [7.662, 6.58, 12.947], [2.211, 8.462, 12.242], [9.32, 8.074, 6.437], [2.61, 7.685, 8.523], [4.846, 8.746, 6.194], [6.202, 2.205, 7.453], [6.778, 5.261, 6.654], [8.216, 2.648, 19.388], [9.443, 6.507, 6.809], [10.29, 1.264, 9.958], [2.238, 5.982, 11.394], [1.699, 2.822, 7.645], [9.465, 6.393, 8.44], [7.808, 2.2, 5.402], [1.478, 7.407, 11.193], [5.776, 6.881, 10.961], [3.26, 8.761, 5.97], [10.376, 7.068, 11.014], [5.09, 1.649, 5.138], [9.194, 1.832, 6.179], [2.783, 1.772, 9.788], [3.525, 9.408, 11.923], [9.324, 9.931, 8.332], [8.091, 5.766, 10.521], [3.969, 6.852, 8.836], [2.619, 8.9, 7.448], [6.53, 4.688, 8.154], [3.878, 5.928, 16.56], [7.007, 1.785, 10.979], [3.077, 2.262, 8.281], [6.088, 8.315, 7.1], [6.265, 6.781, 6.61], [9.599, 6.007, 10.02], [1.277, 2.674, 11.907], [3.602, 1.123, 5.623], [3.618, 3.174, 11.997], [8.343, 5.433, 6.31], [1.749, 6.509, 7.81], [6.158, 1.04, 12.162], [7.566, 2.446, 16.29], [5.746, 3.326, 8.531], [9.053, 0.851, 9.004], [5.005, 7.705, 9.825], [5.972, 8.356, 8.733], [3.092, 10.142, 5.12], [4.138, 3.494, 8.381], [7.188, 7.927, 15.488], [0.233, 7.898, 21.856], [0.282, 9.649, 23.811], [9.156, 6.153, 19.791], [1.648, 9.647, 22.336], [5.909, 0.461, 17.886], [2.206, 0.898, 18.523], [6.896, 2.64, 22.355], [10.356, 7.817, 19.826], [5.485, 0.895, 21.866], [8.03, 9.583, 18.312], [9.34, 9.615, 19.882], [9.488, 4.392, 23.447], [6.688, 9.688, 20.158], [8.34, 9.645, 23.876], [10.455, 4.389, 19.793], [1.037, 6.565, 16.198], [8.008, 4.39, 22.068], [0.905, 4.71, 18.04], [6.896, 6.142, 22.354], [3.083, 9.645, 23.871], [8.342, 6.145, 23.876], [1.647, 2.646, 22.334], [1.444, 2.829, 20.167], [5.423, 7.994, 19.754], [6.211, 4.906, 17.993], [2.256, 9.262, 16.558], [6.9, 9.642, 22.35], [4.356, 2.856, 17.045], [8.048, 10.265, 16.236], [5.526, 2.641, 23.827], [5.481, 4.39, 21.868], [1.646, 6.147, 22.336], [2.762, 7.898, 22.052], [6.246, 4.568, 12.072], [8.011, 7.892, 22.063], [9.486, 7.894, 23.446], [5.223, 4.351, 19.585], [6.281, 6.129, 20.227], [5.482, 7.886, 21.868], [8.341, 2.64, 23.88], [9.488, 0.894, 23.445], [5.527, 6.139, 23.827], [0.295, 4.635, 15.805], [0.231, 4.396, 21.855], [5.285, 0.859, 19.73], [3.726, 7.556, 18.778], [1.201, 7.865, 18.372], [0.284, 2.647, 23.812], [2.42, 2.882, 18.296], [6.725, 2.684, 20.083], [4.229, 4.395, 23.449], [5.526, 9.643, 23.817], [2.386, 6.21, 17.887], [9.42, 2.562, 20.447], [2.765, 0.895, 22.05], [10.208, 10.284, 17.544], [4.23, 7.894, 23.449], [1.359, 9.623, 20.187], [6.78, 7.873, 18.296], [0.191, 0.849, 19.54], [2.761, 4.399, 22.052], [0.282, 6.145, 23.813], [7.864, 6.042, 18.19], [0.236, 0.9, 21.854], [4.231, 0.894, 23.447], [8.384, 1.233, 18.61], [4.187, 2.492, 19.631], [8.013, 0.893, 22.06], [9.327, 1.566, 16.641], [3.084, 2.646, 23.863], [3.084, 6.148, 23.868], [5.814, 5.026, 14.767], [4.146, 9.759, 19.822], [3.507, 4.862, 13.938], [8.597, 4.039, 18.652], [0.466, 4.89, 13.815], [1.226, 6.113, 20.245], [5.498, 0.282, 14.847], [2.006, 4.554, 12.702], [8.72, 5.511, 16.231], [5.048, 3.952, 13.314], [7.503, 9.758, 13.603], [5.804, 1.64, 16.228], [10.19, 2.783, 15.411], [8.22, 2.626, 11.714], [3.383, 4.732, 18.931], [4.007, 4.351, 15.846], [4.825, 9.347, 12.888], [10.396, 4.581, 10.2], [9.696, 8.743, 14.895], [9.202, 7.873, 17.838], [2.634, 9.418, 18.522], [0.367, 8.5, 16.512], [7.41, 6.114, 14.834], [10.0, 2.871, 10.991]]}, "structure_after_r2SCAN": {"cell_angstrom": [10.5, 10.5, 29.0], "elements": "O Si Si O O Si Si O O Si O O O O O O Si Si O O O O O Si O O O O O Si O O Si Si Si O O O O O Si O Si O O Si O Si O O O O O O Si Si Si O Si O Si O O O O O Si Si Si O O O O O O O Hf O O Hf Hf O Hf O Hf O O Hf O O O Hf O O Hf O Hf O O Hf O O O O Hf O O O Hf Hf O O O Hf O Hf O Hf O O O Hf O Hf O Hf O O O Hf O O Hf O O Hf O Hf O O O Hf O O O O O O O O O Sn O Ti O Sn O O O Ti O O O O Sn Sn Sn Sn", "tags": "011101101001001000001100111100000101100011010011010001100011010011011000122121121211212112122221111211222212211222212111211221121211122122112122111111111111111111111111", "positions_angstrom": [[3.617, 1.126, 7.254], [7.942, 9.362, 14.902], [5.83, 10.488, 13.318], [7.687, 0.784, 9.907], [2.63, 7.328, 5.427], [6.904, 6.036, 11.605], [2.689, 2.006, 11.358], [6.095, 4.151, 5.664], [2.053, 4.106, 16.015], [1.507, 3.139, 6.05], [9.418, 0.23, 5.881], [1.717, 8.212, 9.724], [2.141, 4.634, 5.811], [0.182, 6.115, 5.873], [6.085, 2.787, 10.018], [10.441, 2.784, 5.717], [6.279, 2.517, 5.854], [1.749, 6.162, 6.203], [7.219, 9.412, 6.732], [8.988, 1.961, 7.804], [2.918, 0.539, 11.96], [-0.078, 2.686, 17.826], [2.459, 2.173, 5.153], [8.832, 9.543, 6.833], [4.819, 2.884, 14.366], [4.099, 8.983, 10.458], [7.627, 6.679, 12.897], [2.109, 8.542, 12.189], [9.32, 8.074, 6.437], [2.61, 7.685, 8.523], [4.846, 8.746, 6.194], [6.202, 2.205, 7.453], [6.778, 5.261, 6.654], [7.99, 3.019, 19.172], [9.443, 6.507, 6.809], [10.259, 1.301, 9.971], [2.203, 6.074, 11.248], [1.699, 2.822, 7.645], [9.465, 6.393, 8.44], [7.808, 2.2, 5.402], [1.413, 7.486, 11.13], [5.696, 6.937, 10.985], [3.26, 8.761, 5.97], [10.316, 7.142, 10.987], [5.09, 1.649, 5.138], [9.194, 1.832, 6.179], [2.751, 1.771, 9.773], [3.43, 9.475, 11.883], [9.324, 9.931, 8.332], [8.022, 5.881, 10.467], [3.969, 6.852, 8.836], [2.619, 8.9, 7.448], [6.53, 4.688, 8.154], [3.592, 6.281, 16.354], [6.957, 1.791, 10.962], [3.077, 2.262, 8.281], [6.088, 8.315, 7.1], [6.265, 6.781, 6.61], [9.552, 6.054, 10.025], [1.214, 2.721, 11.899], [3.602, 1.123, 5.623], [3.53, 3.306, 11.878], [8.343, 5.433, 6.31], [1.749, 6.509, 7.81], [5.995, 1.089, 12.063], [7.374, 2.743, 16.024], [5.746, 3.326, 8.531], [9.039, 0.853, 9.007], [4.967, 7.753, 9.822], [5.972, 8.356, 8.733], [3.092, 10.142, 5.12], [4.138, 3.494, 8.381], [7.036, 8.098, 15.396], [-0.012, 8.292, 21.654], [0.036, 10.044, 23.609], [8.934, 6.533, 19.634], [1.402, 10.042, 22.134], [5.698, 0.794, 17.707], [1.968, 1.277, 18.286], [6.651, 3.035, 22.152], [10.117, 8.204, 19.64], [5.24, 1.29, 21.664], [7.784, 9.959, 18.138], [9.099, 10.003, 19.697], [9.243, 4.786, 23.244], [6.44, 10.082, 19.97], [8.095, 10.04, 23.674], [10.227, 4.758, 19.596], [0.822, 6.89, 16.048], [7.762, 4.785, 21.866], [0.718, 5.05, 17.856], [6.651, 6.536, 22.152], [2.838, 10.04, 23.668], [8.097, 6.539, 23.674], [1.402, 3.041, 22.131], [1.208, 3.206, 19.957], [5.187, 8.385, 19.565], [5.991, 5.321, 17.774], [2.036, 9.616, 16.36], [6.654, 10.037, 22.148], [4.24, 3.217, 16.875], [7.832, 10.522, 16.057], [5.281, 3.035, 23.624], [5.235, 4.785, 21.666], [1.401, 6.542, 22.134], [2.517, 8.292, 21.85], [6.261, 4.622, 12.031], [7.765, 8.287, 21.86], [9.241, 8.288, 23.244], [5.028, 4.731, 19.374], [6.067, 6.516, 20.014], [5.237, 8.281, 21.665], [8.095, 3.035, 23.677], [9.243, 1.289, 23.243], [5.282, 6.534, 23.625], [0.151, 4.915, 15.65], [-0.015, 4.791, 21.652], [5.051, 1.243, 19.549], [3.504, 7.955, 18.578], [0.98, 8.26, 18.197], [0.038, 3.041, 23.61], [2.232, 3.252, 18.115], [6.499, 3.06, 19.864], [3.984, 4.789, 23.246], [5.28, 10.038, 23.615], [2.163, 6.593, 17.747], [9.186, 2.92, 20.238], [2.519, 1.29, 21.848], [10.005, 10.638, 17.351], [3.984, 8.288, 23.246], [1.131, 10.025, 19.982], [6.554, 8.27, 18.132], [-0.044, 1.236, 19.347], [2.515, 4.794, 21.85], [0.037, 6.539, 23.61], [7.652, 6.445, 18.038], [-0.01, 1.295, 21.652], [3.985, 1.288, 23.244], [8.146, 1.613, 18.378], [3.955, 2.868, 19.436], [7.768, 1.288, 21.857], [9.138, 1.883, 16.415], [2.838, 3.041, 23.661], [2.838, 6.542, 23.665], [5.628, 5.226, 14.662], [3.904, 10.154, 19.611], [3.385, 5.082, 13.777], [8.359, 4.433, 18.486], [0.402, 5.133, 13.654], [1.01, 6.498, 20.02], [5.337, 0.458, 14.754], [1.908, 4.668, 12.56], [8.588, 5.777, 16.116], [4.924, 4.129, 13.186], [7.336, 9.88, 13.474], [5.617, 1.924, 16.04], [9.987, 3.097, 15.177], [8.156, 2.593, 11.761], [3.194, 5.113, 18.739], [3.834, 4.699, 15.703], [4.701, 9.392, 12.87], [10.31, 4.614, 10.28], [9.519, 9.014, 14.733], [8.98, 8.235, 17.67], [2.4, 9.812, 18.317], [0.171, 8.831, 16.344], [7.247, 6.275, 14.758], [9.92, 2.879, 11.032]]}, "run_times": ["melt and quench of 2 cells with the learned potential PET-MAD, 64 runs (168 atoms): 2,033 to 5,583 s each on 4 vCPUs (AMD EPYC, Intel Xeon).", "r²SCAN relaxation, 127 runs (168 atoms): 109 to 1,089 s each on 16 vCPUs (AMD EPYC, Intel Xeon).", "HSE06 single point, 3 runs (168 atoms): 490 to 1,494 s each on 16 vCPUs (AMD EPYC, Intel Xeon)."]}